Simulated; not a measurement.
{"formula": "YbAgGa2", "space_group": "Pnma", "property": "plasma frequency and Fermi velocity", "method": {"name": "r²SCAN", "program": "The DFT code and BoltzTraP2 26.3.1", "known_error": "In our tests on 28 metals, its plasma frequencies missed the measured ones by 13% in the median and were mostly too high, most of all in the magnets Fe and FeSn, at 1.7 and 2.6 times the measured."}, "notes": ["BoltzTraP2 interpolated the bands from 2080 irreducible k-points. The sums over the Fermi surface are at 300 K, without spin–orbit coupling. The plasma frequency is Drude's, unscreened. All electrons are taken to have one mean free path λ, which isn't calculated. Correlations that make electrons heavier are left out.", "The remaining notes are on the crystal's structure and ground state.", "r²SCAN binds trivalent Yb too weakly, by about 0.6 eV for each Yb atom beyond its usual error, and divalent YbCl₂ by 0.4, in our tests against measurement. It also puts Yb's filled 4f levels too high, which narrows the gap of a compound of divalent Yb or closes it."], "caution": "The crystal's structure or ground state is in some doubt; see the notes after the results.", "structure": {"cell": {"a": 6.959, "b": 4.3, "c": 10.246}, "sites": [["Yb", "4c", 0.2185, 0.25, 0.1721], ["Ag", "4c", 0.4608, 0.25, 0.9017], ["Ga", "4c", 0.0774, 0.25, 0.8495], ["Ga", "4c", 0.296, 0.25, 0.4641]], "relaxed_in": "r²SCAN", "starting_structure": "a calculated one from the Open Quantum Materials Database"}, "values": {"plasma_frequency_eV": 3.03, "rms_fermi_velocity_1e5_m_per_s": 3.29, "resistivity_times_mean_free_path_1e-16_ohm_m2": 19.0, "lowest_plasma_frequency_eV": 2.29, "highest_plasma_frequency_eV": 3.94, "resistivity_times_mean_free_path_along_best_axis_1e-16_ohm_m2": 11.1, "resistivity_times_mean_free_path_along_worst_axis_1e-16_ohm_m2": 37.5}, "ground_state": {"method": "r²SCAN", "program": "dft", "energy_above_hull_meV_per_atom": 0, "magnetic_order": "none"}, "notes_on_the_results": {"notes": ["The plasma frequency is 3.94 eV along b, 2.60 along a and 2.29 along c, with a root mean square of 3.03. On their own k-mesh, these sums have 0.62 states per eV and atom at the Fermi level.", "The resistivity times λ is 11.1 × 10⁻¹⁶ Ω m² along b, 24.4 along a and 37.5 along c, with a harmonic mean of 19.0.", "The remaining notes are on the crystal's structure and ground state.", "Spin–orbit coupling takes the ground state's density of states at the Fermi level from 0.64 to 1.79 per eV per atom. So large a change may come from a sharp peak, and is then unreliable."]}, "run_times": {"this_property": ["r²SCAN single point with band energies, 12 runs (16 atoms, 168 k-points): from 18 s (bands at 54 k-points) to 70 s (bands at 693 k-points) on 16 vCPUs (AMD EPYC), summing to 9.3 min.", "BoltzTraP2, band interpolation and Boltzmann transport, 5 runs (16 atoms): from 6 s (32 bands, 54 irreducible k-points) to 31 s (32 bands, 2,080 irreducible k-points) on 4 vCPUs (AMD EPYC), summing to 70 s.", "Together these used 2.6 vCPU-hours."]}}